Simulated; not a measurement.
{"formula": "NaSrAlH6", "space_group": "F-43m", "property": "band gap", "method": {"name": "HSE06, without phonons or spin–orbit coupling, but for the values that name the coupling", "program": "dft", "known_error": "In our tests on 150 semiconductors to which it gave 1 to 4 eV, HSE06 missed the measured gap by 0.3 eV on average, and was up to about 1 eV too narrow in ionic ones."}, "caution": "The crystal's structure or ground state is in some doubt; see the notes after the results.", "values": {"band_gap_eV": 3.62, "gap_type": "direct", "valence_top_at": "X", "conduction_bottom_at": "X", "least_direct_gap_eV": 3.62, "band_gap_with_spin_orbit_eV": 3.62}, "structure": {"cell": {"a": 7.392}, "sites": [["Na", "4a", 0, 0, 0], ["Sr", "4b", 0.5, 0.5, 0.5], ["Al", "4c", 0.25, 0.25, 0.25], ["H", "24g", 0.0156, 0.25, 0.25]], "relaxed_in": "r²SCAN", "starting_structure": "a calculated one, made by putting other elements into a structure from the Materials Project or the Crystallography Open Database and relaxing it with the learned potential PET-OMat"}, "ground_state": {"method": "r²SCAN", "program": "dft", "energy_above_hull_meV_per_atom": 10, "band_gap_eV": 3.18, "magnetic_order": "none"}, "notes_on_the_results": {"notes": ["Spin–orbit coupling doesn't change the gap in r²SCAN on this structure, and so is taken not to change HSE06's.", "The remaining notes are on the crystal's structure and ground state.", "The crystal lies 10 meV per atom above another structure of this formula, one built by analogy with a form of NaSrAlF₆, in space group Pna2_1."]}, "run_times": {"this_property": ["HSE06 single point (9 atoms, 4×4×4 k-mesh): 5 s on 16 vCPUs (AMD EPYC).", "r²SCAN+SOC single point with band energies (9 atoms, 5×5×5 k-mesh, with a search for the band edges over many further k-points): 5 s on 16 vCPUs (AMD EPYC).", "Together these used 2.7 vCPU-minutes.", "Of these, the runs added for a study of the band edges with spin–orbit coupling (methods run: r²SCAN+SOC) used 80 vCPU-seconds.", "A calculation may also rest on runs that weren't added for it."]}}